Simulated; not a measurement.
{"formula": "Rb3BiS3", "space_group": "P2_13", "property": "orbital make-up of the electronic states", "method": {"name": "r²SCAN+rVV10, with Löwdin's projections of the states", "program": "our DFT code", "known_error": "In our tests on 61 crystals, our DFT code and VASP agreed within 0.05 eV on a centre and 1 point on a share nine times in ten, but another choice of orbitals often changes a share by 10 to 60% of itself, and typically moves a centre by 0.1 eV, or by 0.3 for an early metal's d and 0.7 for a metal's p."}, "notes": ["Our DFT code projects the states on free atoms' orbitals, made orthogonal by Löwdin's method, and our own script averages over energy, so counts and shares are approximate.", "A shell's centre is the mean energy of the middle 80% of its filled states, over all its element's atoms, and its marks are the means around their 10% and 90% points. Its count includes its share of the bonds, so a formally empty shell has one too.", "Energies are from the valence-band top, and states are counted down to −17 eV. A shell may have gaps between its marks, so its centre is a mean and needn't be a level. Weight in a distant band can pull a mark far out, and the centre too.", "The shares of the highest filled and the lowest empty state are means over any states that are degenerate with them. Those within 0.3 eV can differ, since a flatter band nearby can outweigh that state.", "The rest of the states lies in shells that aren't named, such as most elements' outer s, or in no orbital, as between the atoms. Most metals' empty p shells aren't projected on, so their neighbours' counts and shares take in part of that weight.", "These states are calculated without spin–orbit coupling, which would split Bi 6p and Rb 4p.", "The remaining notes are on the crystal's structure and ground state.", "Without spin–orbit coupling, the gap in r²SCAN+rVV10 of a compound of Pb, Bi or Po can be far wider than the real one, as it is in PbTe and Bi₂Te₃.", "With spin–orbit coupling a gap in r²SCAN+rVV10 is usually too narrow, so it needn't be nearer the real one than the gap without."], "values": {"filled_shells": {"Rb 4p": {"electrons_per_atom": 6.0, "centre_eV": -10.01, "lower_mark_eV": -10.6, "upper_mark_eV": -9.6}, "Bi 6s": {"electrons_per_atom": 1.8, "centre_eV": -9.88, "lower_mark_eV": -12.7, "upper_mark_eV": -5.1}, "Bi 6p": {"electrons_per_atom": 2.5, "centre_eV": null, "lower_mark_eV": null, "upper_mark_eV": -1.3}, "S 3p": {"electrons_per_atom": 5.0, "centre_eV": -0.87, "lower_mark_eV": -2.7, "upper_mark_eV": -0.1}}, "shares_within_0.3_eV_of_the_valence_band_top_percent": {"S 3p": 91, "Bi 6p": 3, "Bi 6s": 2, "the rest": 4}, "shares_within_0.3_eV_of_the_conduction_band_bottom_percent": {"Bi 6p": 43, "S 3p": 30, "Bi 6s": 5, "the rest": 22}, "shares_of_the_highest_filled_state_percent": {"S 3p": 86, "Bi 6p": 6, "Bi 6s": 4, "the rest": 4}, "shares_of_the_lowest_empty_state_percent": {"Bi 6p": 44, "S 3p": 33, "Bi 6s": 5, "the rest": 18}}, "structure": {"cell": {"a": 9.761}, "sites": [["Rb", "4a", 0.0681, 0.0681, 0.0681], ["Rb", "4a", 0.3116, 0.3116, 0.3116], ["Rb", "4a", 0.8213, 0.8213, 0.8213], ["Bi", "4a", 0.5341, 0.5341, 0.5341], ["S", "12b", 0.0025, 0.2141, 0.3933]], "relaxed_in": "r²SCAN+rVV10", "starting_structure": "a calculated one from the Open Quantum Materials Database"}, "ground_state": {"method": "r²SCAN+rVV10", "program": "our DFT code", "energy_above_hull_meV_per_atom": 0, "magnetic_order": "none"}, "notes_on_the_results": {"notes": ["Part of Bi 6p lies far down, among the s bands, which pull its lower mark down to −10.5 eV, and can pull its centre too, which comes out at −2.99 eV, so neither is given as a value.", "The highest energy at which Rb 4p holds most of the states is −9.50 eV, and the next band begins 1.15 eV above that."]}, "run_times": {"this_property": ["Our DFT code, r²SCAN+rVV10 single point with density of states (28 atoms, 3×3×3 k-mesh, 6×6×6 k-mesh for the density of states): 3.3 min on 16 vCPUs (Intel Xeon)."]}}